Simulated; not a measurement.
{"formula": "LaAg4Au", "space_group": "F-43m", "property": "electric field gradients and quadrupole couplings", "method": {"name": "r²SCAN", "program": "dft", "known_error": "In our tests on 74 crystals, 83 quadrupole couplings of various elements lay typically 10% from the measured ones, and within 25% four times in five, though small ones can be far off."}, "notes": ["The gradients are for atoms at rest. Vzz is the tensor's principal value of largest size.", "Spin–orbit coupling is left out, which can move the gradients at and beside Au. In our tests it moved some heavy elements' by next to nothing, and Bi's in Bi₂Se₃ by over half."], "structure": {"cell": {"a": 7.858}, "sites": [["La", "4a", 0, 0, 0], ["Ag", "16e", 0.6241, 0.6241, 0.6241], ["Au", "4c", 0.25, 0.25, 0.25]], "relaxed_in": "r²SCAN", "starting_structure": "a calculated one from the Alexandria database"}, "values": {"sites": {"La": {"Vzz_1e21_V_per_m2": 0.0}, "Ag": {"Vzz_1e21_V_per_m2": -8.62, "asymmetry": 0.0, "Vzz_axis": "along ⟨111⟩"}, "Au": {"Vzz_1e21_V_per_m2": 0.0}}}, "ground_state": {"method": "r²SCAN", "program": "dft", "energy_above_hull_meV_per_atom": 44, "magnetic_order": "none"}, "notes_on_the_results": {"notes": ["Among the atoms of Ag, Vzz lies along 4 different directions.", "By Löwdin's projections, Ag's d orbitals hold 9.82 electrons, and dxy + dx²−y² − (dxz + dyz)/2 − dz² is −0.01, with z along the axis of Vzz. These counts move charge from anions to cations, so they compare only between sites with like neighbours, and to about 0.03 electron. A positive imbalance makes Vzz more positive, but uneven p orbitals, which aren't counted, often outweigh it."]}, "run_times": {"this_property": ["r²SCAN single point with electric field gradients, 2 runs (6 atoms): 17 s (12×12×12 k-mesh) and 25 s (15×15×15 k-mesh) on 4 vCPUs (AMD EPYC).", "r²SCAN single point (6 atoms, 9×9×9 k-mesh): 12 s on 4 vCPUs (AMD EPYC).", "Together these used 3.6 vCPU-minutes."]}}